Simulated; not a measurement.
{"material": "amorphous SiO₂/largely crystalline HfO₂ with an oxide layer of Be, at 10.9×10¹⁴ cations/cm²", "family": "thinner and thicker dipole layers between amorphous silica and largely crystalline hafnia", "design": {"dopant": "Be", "codopant": null, "share": 50, "cations": 12}, "added_cations_1e14_per_cm2": {"Be": 10.88}, "method": "Learned potentials made this structure. NEP89 quenched the two films, and PET-MAD relaxed them, and then, with every mass set to 25 u, melted the middle of the stack at 5000 K, held it at 3200 K for 4.5 ps, cooled it to 1400 K in 9 ps and then to 100 K, and relaxed it. r²SCAN at 500 eV (PAW, Γ point, dipole correction) then relaxed it for up to 12 steps, towards 0.12 eV/Å. Atoms tagged 0 stayed where the potentials put them, and those tagged 2 moved as one body. The undoped stacks' and crystalline oxides' values were calculated beforehand in the DFT code, with the same PAW files. A threshold shift is the vacuum step of a blank, which is the same stack with a layer of HfO₂, less this stack's. The blank's layer has as many cations as this one. What HSE06 adds to the blank is taken from a blank with eight. No cell was tested for whether bonds still join the silica to the hafnia.", "check_against_measurements": "At this dose the method failed its check. With La, Al and Y, mean shifts from the blank were 0.37 V off, where predicting no shift gives 0.29, though the three came out in the measured order. From the stack with no layer, which wasn't the check's zero, they were 0.20 V off. The measured values were interpolated or scaled from other doses, and the other elements and quantities are unchecked at this one. No measured shift was compared for Be.", "limits": "There is no silicon channel, gate metal or fixed charge, and the layer was put at the interface by hand. The potentials have no explicit long-range electrostatics. PET-MAD's energies favour large dipoles more than r²SCAN's do, so it probably exaggerates differences between layers. The slab's free faces can set its gap. The melt's height is fixed by an assumed volume for each oxide, which the added thickness mostly repeats.", "note": "This is one small glass. Its step scatters from glass to glass by 0.6 to 1.2 V, depending on the layer, so only the mean of many is a prediction. A state's shares are as the DFT code divides it among the atoms, and another division would give other shares.", "zero_of_the_shifts": "The blank only adds HfO₂ to HfO₂, which should shift nothing, yet its vacuum step lies 0.41 ± 0.05 V from that of the stack with no layer, for an unknown cause. So the zero of these shifts is unsure by about that much, and those from the blank were mostly more negative than the measured ones. This layer's mean shift is negative from the blank and positive from the stack with no layer, so the calculation doesn't show which way it moves a threshold.", "threshold_shift_of_all_cells_V": {"mean": -0.054, "standard_error": 0.084, "cells": 128, "mean_from_the_stack_with_no_layer": 0.356}, "r2SCAN": {"vacuum_step_hafnia_less_silica_eV": -1.321, "slab_gap_eV": 4.331, "highest_filled_state_shares": {"Si": 0.0, "O": 0.93, "Hf": 0.06, "Be": 0.01}, "lowest_empty_state_shares": {"Si": 0.0, "O": 0.41, "Hf": 0.59, "Be": 0.0}, "threshold_shift_V": -0.65, "largest_force_left_eV_per_angstrom": 0.084, "dopants": {"Be": {"effective_coordination_number": 3.39, "oxygen_bond_angstrom": 1.59, "share_of_its_oxygens_on_Si": 0.5, "share_of_its_oxygens_on_Hf": 0.57}}, "Si_O_Si_bridges": 40, "oxygens_on_one_Si": 16, "O_O_bonds": 0}, "structure_from_the_learned_potentials": {"cell_angstrom": [10.5, 10.5, 28.0], "elements": "Si O Si O O Si Si O Si O O O O Si O Si O O O O Si O Si O O Si Si Si O O O O Si O O Si O O O Si O O O Si O Si O O O O O O O Si Si O O O O O O O Si Si Si O Si O O Si O O O Hf O O O Hf Hf O Hf O O O O O O O O O O Hf O O O Hf O O O Hf O O O O O Hf O O O Hf O Hf O Hf Hf O Hf O O O O O Hf Hf O Hf Hf O O O Hf O Hf Hf O O Hf O O O Hf O Hf Hf O Be O Be Be O O O Be Be Be O O O Be Be Be O O O Be Be Be O", "tags": "000011000110111111111010000111101010110101001101010011001110000000001100122111212212122122211111112122112221221221221211122211112212211221222111111111111111111111111111", "positions_angstrom": [[4.75, 7.036, 8.645], [2.42, 5.132, 5.9], [0.911, 1.338, 6.164], [9.968, 1.146, 5.395], [9.376, 2.184, 12.307], [7.458, 5.766, 9.274], [4.015, 5.354, 6.277], [6.361, 6.863, 8.855], [9.177, 10.267, 5.828], [8.598, 6.577, 10.044], [5.8, 0.087, 11.661], [8.077, 5.046, 7.998], [8.792, 9.269, 16.545], [2.469, 2.381, 12.836], [6.864, 4.604, 10.183], [9.089, 7.987, 10.606], [8.392, 3.929, 15.183], [9.469, 7.772, 12.157], [4.588, 1.199, 9.632], [2.166, 8.329, 9.824], [1.143, 4.611, 9.39], [4.184, 5.686, 7.886], [3.153, 7.894, 11.037], [8.884, 2.545, 8.11], [4.571, 6.675, 5.489], [6.017, 2.934, 6.252], [1.333, 4.062, 6.493], [4.987, 1.464, 11.197], [2.523, 6.9, 12.248], [6.182, 5.422, 14.586], [3.676, 8.972, 12.144], [9.097, 10.41, 7.468], [6.465, 4.22, 11.689], [2.568, 8.235, 5.508], [1.971, 4.964, 10.755], [8.727, 3.839, 7.137], [10.216, 8.518, 9.615], [7.119, 0.896, 9.625], [7.56, 3.459, 6.048], [10.068, 9.445, 15.432], [10.188, 4.301, 6.5], [3.73, 1.584, 12.178], [1.618, 2.688, 5.658], [0.97, 7.788, 8.861], [0.812, 6.15, 8.899], [10.368, 2.265, 11.009], [4.386, 8.223, 7.585], [5.888, 2.731, 11.545], [6.209, 0.022, 7.504], [9.944, 1.061, 9.97], [0.701, 8.116, 7.326], [10.209, 9.089, 5.308], [10.479, 3.638, 10.045], [1.879, 5.329, 12.346], [6.171, 10.5, 5.874], [0.667, 1.459, 7.764], [7.877, 9.063, 10.954], [4.49, 7.221, 13.927], [4.318, 7.204, 10.188], [5.818, 1.536, 5.413], [7.659, 10.104, 5.298], [1.819, 3.884, 8.014], [4.148, 8.184, 5.962], [5.887, 1.155, 8.614], [1.2, 8.951, 6.022], [4.926, 4.071, 5.86], [9.696, 1.158, 8.354], [5.078, 9.391, 5.373], [7.642, 4.32, 12.751], [5.669, 6.322, 13.304], [1.77, 10.483, 6.034], [5.759, 2.565, 7.823], [1.493, 7.664, 19.03], [4.326, 2.417, 22.277], [0.326, 9.421, 20.689], [6.953, 3.973, 19.093], [1.101, 5.822, 16.546], [4.926, 9.783, 18.687], [6.992, 7.667, 21.175], [6.646, 0.662, 19.048], [4.329, 5.916, 22.276], [3.183, 0.668, 22.699], [10.167, 0.474, 14.879], [5.625, 7.666, 22.647], [6.059, 9.768, 17.018], [0.328, 5.919, 20.689], [5.577, 9.42, 20.691], [6.876, 7.333, 12.909], [0.373, 4.167, 22.644], [8.102, 2.417, 20.886], [8.105, 5.918, 20.884], [4.76, 8.708, 15.664], [6.796, 7.608, 18.934], [2.61, 4.044, 13.015], [2.871, 8.774, 14.801], [5.035, 6.286, 18.552], [4.177, 7.97, 18.986], [1.526, 0.503, 19.018], [8.433, 4.168, 22.697], [0.457, 6.023, 18.421], [5.574, 2.418, 20.69], [3.185, 7.668, 22.698], [1.678, 1.834, 16.98], [3.372, 9.82, 17.025], [0.323, 2.416, 20.686], [9.578, 2.416, 22.274], [3.182, 4.168, 22.702], [5.495, 9.869, 14.14], [5.624, 4.166, 22.646], [9.581, 9.416, 22.277], [9.548, 7.653, 18.572], [9.577, 5.916, 22.274], [0.376, 0.668, 22.646], [7.735, 3.966, 17.221], [1.741, 4.168, 21.173], [2.855, 9.418, 20.887], [7.729, 0.653, 17.295], [5.577, 5.917, 20.689], [8.05, 9.201, 13.883], [3.999, 1.124, 18.581], [4.261, 4.405, 18.537], [8.435, 0.669, 22.701], [4.328, 9.418, 22.276], [6.991, 0.668, 21.176], [0.97, 4.091, 18.926], [0.202, 9.314, 18.596], [7.955, 7.378, 17.366], [0.271, 3.186, 15.055], [2.852, 2.418, 20.888], [2.855, 5.916, 20.887], [0.317, 2.181, 18.482], [5.625, 0.669, 22.648], [1.741, 0.667, 21.172], [10.308, 5.143, 15.266], [2.292, 1.764, 14.284], [8.103, 9.418, 20.893], [1.743, 7.667, 21.173], [8.782, 6.356, 14.409], [8.434, 7.665, 22.701], [0.375, 7.669, 22.645], [6.99, 4.167, 21.173], [9.175, 5.553, 17.238], [9.144, 2.096, 14.28], [5.235, 2.728, 18.685], [5.276, 5.288, 12.13], [3.196, 7.988, 13.503], [6.762, 7.676, 15.632], [7.026, 10.244, 14.379], [7.065, 10.346, 10.688], [6.42, 2.416, 17.057], [0.582, 5.702, 13.316], [10.491, 8.19, 14.555], [5.888, 6.273, 15.888], [2.246, 9.31, 16.069], [1.452, 2.172, 15.459], [9.119, 2.522, 17.426], [7.604, 1.013, 15.122], [0.812, 9.428, 16.608], [2.661, 0.766, 17.77], [4.94, 9.792, 12.702], [7.666, 7.67, 14.355], [1.33, 2.121, 11.694], [4.588, 6.89, 16.6], [6.628, 5.702, 17.17], [7.965, 8.501, 12.498], [10.011, 7.156, 13.479], [7.702, 4.967, 14.146], [9.433, 0.4, 18.531]]}, "structure_after_r2SCAN": {"cell_angstrom": [10.5, 10.5, 28.0], "elements": "Si O Si O O Si Si O Si O O O O Si O Si O O O O Si O Si O O Si Si Si O O O O Si O O Si O O O Si O O O Si O Si O O O O O O O Si Si O O O O O O O Si Si Si O Si O O Si O O O Hf O O O Hf Hf O Hf O O O O O O O O O O Hf O O O Hf O O O Hf O O O O O Hf O O O Hf O Hf O Hf Hf O Hf O O O O O Hf Hf O Hf Hf O O O Hf O Hf Hf O O Hf O O O Hf O Hf Hf O Be O Be Be O O O Be Be Be O O O Be Be Be O O O Be Be Be O", "tags": "000011000110111111111010000111101010110101001101010011001110000000001100122111212212122122211111112122112221221221221211122211112212211221222111111111111111111111111111", "positions_angstrom": [[4.75, 7.036, 8.645], [2.42, 5.132, 5.9], [0.911, 1.338, 6.164], [9.968, 1.146, 5.395], [9.377, 2.137, 12.297], [7.426, 5.734, 9.258], [4.015, 5.354, 6.277], [6.361, 6.863, 8.855], [9.177, 10.267, 5.828], [8.576, 6.508, 10.045], [5.786, 0.006, 11.616], [8.077, 5.046, 7.998], [8.842, 9.058, 16.434], [2.501, 2.332, 12.796], [6.766, 4.528, 10.054], [9.077, 7.929, 10.564], [8.403, 3.76, 15.018], [9.483, 7.688, 12.099], [4.574, 1.152, 9.599], [2.154, 8.358, 9.814], [1.154, 4.594, 9.384], [4.184, 5.686, 7.886], [3.13, 7.878, 11.011], [8.884, 2.545, 8.11], [4.571, 6.675, 5.489], [6.017, 2.934, 6.252], [1.333, 4.062, 6.493], [4.993, 1.396, 11.159], [2.505, 6.846, 12.191], [6.205, 5.27, 14.445], [3.662, 8.925, 12.129], [9.097, 10.41, 7.468], [6.447, 4.15, 11.576], [2.568, 8.235, 5.508], [2.063, 4.878, 10.703], [8.727, 3.839, 7.137], [10.19, 8.494, 9.582], [7.114, 0.875, 9.628], [7.56, 3.459, 6.048], [10.122, 9.246, 15.329], [10.188, 4.301, 6.5], [3.726, 1.517, 12.112], [1.618, 2.688, 5.658], [0.97, 7.788, 8.861], [0.83, 6.149, 8.935], [10.369, 2.258, 10.999], [4.386, 8.223, 7.585], [5.912, 2.641, 11.519], [6.209, 0.022, 7.504], [9.95, 1.054, 9.965], [0.701, 8.116, 7.326], [10.209, 9.089, 5.308], [10.481, 3.643, 10.056], [1.924, 5.246, 12.284], [6.171, 10.5, 5.874], [0.667, 1.459, 7.764], [7.873, 9.006, 10.92], [4.51, 7.1, 13.819], [4.298, 7.191, 10.175], [5.818, 1.536, 5.413], [7.659, 10.104, 5.298], [1.819, 3.884, 8.014], [4.148, 8.184, 5.962], [5.887, 1.155, 8.614], [1.2, 8.951, 6.022], [4.926, 4.071, 5.86], [9.696, 1.158, 8.354], [5.078, 9.391, 5.373], [7.676, 4.341, 12.552], [5.682, 6.199, 13.19], [1.77, 10.483, 6.034], [5.759, 2.565, 7.823], [1.523, 7.454, 18.896], [4.376, 2.194, 22.139], [0.376, 9.198, 20.55], [7.012, 3.752, 18.948], [1.155, 5.665, 16.418], [4.961, 9.56, 18.572], [7.042, 7.444, 21.036], [6.688, 0.451, 18.927], [4.379, 5.692, 22.138], [3.233, 0.444, 22.56], [10.228, 0.267, 14.767], [5.675, 7.442, 22.508], [6.099, 9.561, 16.907], [0.378, 5.696, 20.55], [5.627, 9.196, 20.552], [6.888, 7.212, 12.804], [0.423, 3.944, 22.505], [8.152, 2.194, 20.747], [8.155, 5.694, 20.745], [4.783, 8.513, 15.571], [6.845, 7.374, 18.791], [2.672, 3.988, 12.982], [2.884, 8.622, 14.728], [5.082, 6.06, 18.41], [4.23, 7.735, 18.871], [1.564, 0.283, 18.89], [8.483, 3.944, 22.558], [0.496, 5.812, 18.288], [5.624, 2.195, 20.552], [3.235, 7.445, 22.56], [1.752, 1.646, 16.891], [3.41, 9.617, 16.953], [0.373, 2.193, 20.548], [9.628, 2.193, 22.135], [3.232, 3.945, 22.563], [5.53, 9.729, 14.083], [5.674, 3.943, 22.508], [9.631, 9.193, 22.138], [9.578, 7.43, 18.439], [9.627, 5.693, 22.135], [0.426, 0.445, 22.507], [7.764, 3.729, 17.06], [1.791, 3.944, 21.034], [2.905, 9.195, 20.748], [7.77, 0.435, 17.184], [5.627, 5.694, 20.551], [8.079, 9.038, 13.832], [4.04, 0.914, 18.494], [4.301, 4.178, 18.411], [8.485, 0.446, 22.563], [4.378, 9.194, 22.137], [7.041, 0.444, 21.037], [0.978, 3.874, 18.783], [0.221, 9.094, 18.475], [8.002, 7.14, 17.227], [0.326, 3.042, 15.021], [2.902, 2.195, 20.75], [2.905, 5.693, 20.748], [0.351, 1.964, 18.343], [5.675, 0.446, 22.51], [1.791, 0.443, 21.033], [10.343, 5.0, 15.162], [2.367, 1.685, 14.233], [8.153, 9.194, 20.754], [1.793, 7.444, 21.034], [8.792, 6.212, 14.327], [8.484, 7.441, 22.562], [0.425, 7.445, 22.506], [7.04, 3.944, 21.034], [9.229, 5.318, 17.114], [9.218, 1.918, 14.255], [5.28, 2.508, 18.551], [5.235, 5.189, 12.02], [3.213, 7.879, 13.432], [6.773, 7.489, 15.527], [7.056, 10.08, 14.31], [7.057, 10.289, 10.661], [6.45, 2.196, 16.924], [0.584, 5.564, 13.2], [10.55, 7.988, 14.463], [5.924, 6.08, 15.765], [2.284, 9.127, 16.002], [1.541, 2.076, 15.41], [9.162, 2.284, 17.226], [7.66, 0.83, 15.04], [0.851, 9.236, 16.512], [2.707, 0.56, 17.688], [4.937, 9.723, 12.669], [7.686, 7.504, 14.263], [1.329, 2.11, 11.684], [4.622, 6.673, 16.473], [6.674, 5.474, 17.018], [7.959, 8.386, 12.439], [10.025, 7.004, 13.383], [7.733, 4.837, 13.997], [9.47, 0.2, 18.424]]}, "run_times": ["melt and quench of 2 cells with the learned potential PET-MAD, 64 runs (168 atoms): 2,757 to 4,748 s each on 4 vCPUs (AMD EPYC, Intel Xeon).", "r²SCAN relaxation, 128 runs (168 atoms): 110 to 756 s each on 16 vCPUs (AMD EPYC, Intel Xeon).", "HSE06 single point, 4 runs (168 atoms): 396 to 638 s each on 16 vCPUs (AMD EPYC, Intel Xeon)."]}